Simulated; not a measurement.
{"formula": "HfMnRuIr", "space_group": "F-43m", "property": "relaxed structure and formation energy", "method": {"name": "r²SCAN", "program": "dft", "known_error": "On magnetic metals in our tests, it missed measured formation enthalpies by 0.08 eV per atom and volumes by 2% on average. Its competing phases and elements may have used any of our builds. Put on one zero, their energies agreed within 0.13 meV per atom in nine of ten, but about one magnetic run in fifty ended in another state."}, "notes": ["A learned potential took the relaxation's first steps, and DFT finished it. No distortion of lower symmetry was looked for, except any that an order of spins or orbitals brings, so the crystal may be unstable against one.", "The values with spin–orbit coupling rest on a further run, with no atom moved and the spins started along c. All the others leave it out.", "The hull is built from a list of measured and predicted phases of these elements, in the same method. Most of those were relaxed by a learned potential and then loosely by DFT, which in a few left the potential's cell as it was.", "In our tests the cohesive energies of 22 transition metals missed by 0.4 eV per atom on average, and a compound carries its elements' errors in proportion.", "The states at the Fermi level are averaged over about 0.1 eV.", "Our list of phases has no other structure of this formula, so none was compared.", "r²SCAN can give a metal moments that are too large, or that the real one lacks, and can choose the wrong order."], "caution": "Some of these results are doubtful; see the notes after them.", "structure": {"cell": {"a": 6.291}, "sites": [["Hf", "4a", 0, 0, 0], ["Mn", "4b", 0.5, 0.5, 0.5], ["Ru", "4c", 0.25, 0.25, 0.25], ["Ir", "4d", 0.75, 0.75, 0.75]], "relaxed_in": "r²SCAN", "before_relaxation": {"source": "a calculated one from the Alexandria database", "space_group": "F-43m", "cell": {"a": 6.312}, "sites": [["Hf", "4a", 0, 0, 0], ["Mn", "4b", 0.5, 0.5, 0.5], ["Ru", "4c", 0.25, 0.25, 0.25], ["Ir", "4d", 0.75, 0.75, 0.75]]}}, "values": {"formation_energy_eV_per_atom": -0.64, "energy_above_hull_meV_per_atom": 29, "cohesive_energy_eV_per_atom": 6.39, "band_gap_eV": 0.0, "states_at_fermi_level_per_eV_per_atom": 0.87, "unenhanced_sommerfeld_coefficient_mJ_per_K2_per_mol_of_atoms": 2.04, "density_g_per_cm3": 14.05, "volume_Å3_per_atom": 15.56, "magnetic_order": "ferromagnetic", "kind_of_order_is_decided_in_this_method": false, "net_moment_μB_per_formula_unit": 4.27, "formation_energy_with_spin_orbit_eV_per_atom": -0.64, "band_gap_with_spin_orbit_eV": 0.0, "states_at_fermi_level_with_spin_orbit_per_eV_per_atom": 0.9, "dimensions_of_bonding": 3, "is_polar": false, "nearest_neighbours_Å": {"Hf–Ru": 2.72, "Mn–Ir": 2.72, "Mn–Ru": 2.72}, "neighbours": {"Hf": "4 Ru at 2.72 Å, 4 Ir at 2.72 Å and 6 Mn at 3.15 Å", "Mn": "4 Ru at 2.72 Å, 4 Ir at 2.72 Å and 6 Hf at 3.15 Å", "Ru": "4 Hf at 2.72 Å, 4 Mn at 2.72 Å and 6 Ir at 3.15 Å", "Ir": "4 Mn at 2.72 Å, 4 Hf at 2.72 Å and 6 Ru at 3.15 Å"}, "lowest_mixture_of_other_formulas": [{"formula": "HfRu", "space_group": "Pm-3m", "share_of_atoms": 0.333, "formation_energy_eV_per_atom": -0.864, "structure_is_from": "the Materials Project"}, {"formula": "HfMnIr2", "space_group": "P4/mmm", "share_of_atoms": 0.333, "formation_energy_eV_per_atom": -0.837, "structure_is_from": "OQMD"}, {"formula": "Mn2Ir", "space_group": "Cmcm", "share_of_atoms": 0.25, "formation_energy_eV_per_atom": -0.408, "structure_is_from": "Alexandria"}, {"formula": "Ru", "share_of_atoms": 0.083}], "energy_above_that_mixture_meV_per_atom": 29}, "notes_on_the_results": {"notes": ["The formation energy is relative to hcp Hf, antiferromagnetic δ-Mn (lower in r²SCAN than its usual form), hcp Ru and fcc Ir.", "The magnetic order is undecided, since the lowest states are too close to rank with confidence."]}, "run_times": {"relaxation_and_ground_state": ["The learned potential PET-OMat, first guess at the structure, which DFT may not use (4 atoms): 7 s on 4 vCPUs (Intel Xeon).", "r²SCAN single point, 5 runs (spin-polarised): from 6 s (4 atoms, 5×5×5 k-mesh) to 40 s (8 atoms, 512 k-points, light settings) on 4 vCPUs (Intel Xeon), summing to 1.9 min.", "r²SCAN single point, 3 runs (spin-polarised): from 12 s (16 atoms, 256 k-points, light settings) to 51 s (8 atoms, 1,728 k-points) on 16 vCPUs, summing to 75 s.", "r²SCAN relaxation (4 atoms, 9×9×9 k-mesh, spin-polarised, 5 steps): 18 s on 4 vCPUs (Intel Xeon).", "r²SCAN relaxation, 4 runs (spin-polarised, 4 steps): from 9 s (4 atoms, 15×15×15 k-mesh) to 30 s (4 atoms, 3,456 k-points) on 16 vCPUs, summing to 77 s.", "r²SCAN single point with band energies (4 atoms, 3,456 k-points, bands at 132 k-points, spin-polarised): 38 s on 4 vCPUs (Intel Xeon).", "r²SCAN single point with density of states (4 atoms, 13×13×13 k-mesh, spin-polarised): 29 s on 4 vCPUs (Intel Xeon).", "r²SCAN+SOC single point with density of states (4 atoms, 13×13×13 k-mesh): 23 s on 16 vCPUs (AMD EPYC).", "Together these used 60 vCPU-minutes."]}}